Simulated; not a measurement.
{"formula": "K2Li3IrO6", "space_group": "C2/m", "property": "relaxed structure and formation energy", "method": {"name": "r²SCAN", "program": "The DFT code, and the DFT code for spin–orbit coupling, in r²SCAN's locally collinear form", "known_error": "On oxides and halides in our tests, it missed measured formation enthalpies by 0.07 eV per atom and volumes by 1% on average. Its competing phases and elements may have used any of our builds. Put on one zero, their energies agreed within 0.13 meV per atom in nine of ten, but about one magnetic run in fifty ended in another state."}, "notes": ["A learned potential took the relaxation's first steps, and DFT finished it. No distortion of lower symmetry was looked for, except any that an order of spins or orbitals brings, so the crystal may be unstable against one.", "The values with spin–orbit coupling rest on a further run, with no atom moved and the spins started along c. All the others leave it out.", "The hull is built from a list of measured and predicted phases of these elements, in the same method. Most of those were relaxed by a learned potential and then loosely by DFT, which in a few left the potential's cell as it was.", "In our tests the cohesive energies of 22 transition metals missed by 0.4 eV per atom on average, and a compound carries its elements' errors in proportion.", "A label such as Li1 counts that element's sites, in the structure's order.", "The formation energy is relative to bcc K, bcc Li, fcc Ir and O₂ molecules.", "Our list of phases has no other structure of this formula, so none was compared.", "Its gap is called direct or indirect in the zone of the magnetic cell, which is twice as large as the crystal's primitive cell and folds its bands.", "Its two gaps alone don't show whether spin–orbit coupling has inverted the bands.", "The magnetic orders were compared without spin–orbit coupling, which is strong on Ir, and can change which is lowest.", "r²SCAN can choose the wrong magnetic order, or give one to a crystal that really has none."], "caution": "Some of these results are doubtful; see the notes after them.", "values": {"formation_energy_eV_per_atom": -1.47, "energy_above_hull_meV_per_atom": 83, "cohesive_energy_eV_per_atom": 4.02, "band_gap_eV": 0.08, "gap_is_direct": true, "least_direct_gap_eV": 0.08, "density_g_per_cm3": 4.14, "volume_Å3_per_atom": 12.95, "magnetic_order": "antiferromagnetic", "kind_of_order_is_decided_in_this_method": false, "net_moment_μB_per_formula_unit": 0.0, "formation_energy_with_spin_orbit_eV_per_atom": -1.479, "band_gap_with_spin_orbit_eV": 0.17, "dimensions_of_bonding": 3, "is_polar": false, "nearest_neighbours_Å": {"Ir–O": 1.91, "Li–O": 1.92, "K–O": 2.63}, "neighbours": {"K": "6 O (2 at 2.63, 2 at 2.64 and 2 at 2.75 Å) [2 more O at 3.57 Å]", "Li1": "6 O (4 at 2.16 and 2 at 2.53 Å)", "Li2": "4 O (2 at 1.92 and 2 at 1.95 Å) [LiO₄, with angles of 87, 99, 103 and 172°]", "Ir": "6 O (4 at 1.91 and 2 at 1.92 Å) [IrO₆ octahedron]", "O1": "3 Li (2 at 1.92 and 1 at 2.53 Å), 1 Ir at 1.92 Å and 2 K at 2.64 Å", "O2": "1 Ir at 1.91 Å, 2 Li at 1.95 and 2.16 Å and 2 K at 2.63 and 2.75 Å"}, "shortest_distances_of_other_pairs_Å": {"Li–Li": 2.38, "Li–Ir": 2.78, "K–Li": 3.16, "K–K": 3.27, "K–Ir": 3.56}, "lowest_mixture_of_other_formulas": [{"formula": "K3IrO5", "space_group": "C2/m", "share_of_atoms": 0.469, "formation_energy_eV_per_atom": -1.322, "structure_is_from": "our own calculations"}, {"formula": "Li6IrO6", "space_group": "R-3", "share_of_atoms": 0.406, "formation_energy_eV_per_atom": -1.767, "structure_is_by_analogy": true}, {"formula": "Li2O", "space_group": "Fm-3m", "share_of_atoms": 0.094, "formation_energy_eV_per_atom": -1.982, "structure_is_from": "the Materials Project"}, {"formula": "KO2", "space_group": "P2_1/c", "share_of_atoms": 0.031, "formation_energy_eV_per_atom": -0.941, "structure_is_from": "the Materials Project"}], "energy_above_that_mixture_meV_per_atom": 83}, "structure": {"cell": {"a": 5.716, "b": 11.657, "c": 5.025, "beta": 111.76}, "sites": [["K", "4g", 0, 0.1815, 0], ["Li", "2c", 0, 0, 0.5], ["Li", "4h", 0, 0.398, 0.5], ["Ir", "2b", 0, 0.5, 0], ["O", "4i", 0.2842, 0, 0.2157], ["O", "8j", 0.1979, 0.3857, 0.2575]], "relaxed_in": "r²SCAN", "before_relaxation": {"source": "a calculated one from the Alexandria database", "space_group": "C2/m", "cell": {"a": 5.804, "b": 11.834, "c": 5.106, "beta": 111.43}, "sites": [["K", "4g", 0, 0.1807, 0], ["Li", "2c", 0, 0, 0.5], ["Li", "4h", 0, 0.3982, 0.5], ["Ir", "2b", 0, 0.5, 0], ["O", "4i", 0.2836, 0, 0.2135], ["O", "8j", 0.1983, 0.3856, 0.2568]]}}, "notes_on_the_results": {"notes": ["Through its 6 O, Li1 shares edges with 4 Li and 2 Ir, and corners with 2 Ir. Through its 4 O, Li2 shares edges with 3 Li and 2 Ir. Through its 6 O, Ir shares edges with 6 Li, and corners with 2 Li. That count leaves out K.", "The magnetic order is undecided, since the lowest states are too close to rank with confidence.", "Without a U, the gap in r²SCAN of a compound with moments on an open d shell can be several times too narrow.", "The two runs' gaps are 0.17 eV with the coupling and 0.09 eV without it. The gap with the coupling is given as it stands, so its difference from the ground state's own gap includes the change of PAW data. The spins' common axis was held where it started, and another may be lower in energy.", "With spin–orbit coupling, Ir's spin density can point many ways within each atom, and r²SCAN has no unique form for that. The run with it takes the locally collinear form, which follows the spin's direction at each point. The gap and Ir's spin can depend strongly on that choice, and on the code. The projected form, which is the DFT code's default and takes only the spin along one axis, tends to give narrower gaps, and the multicollinear form wider ones. None is known to be the most accurate. We haven't tested this form's energies or densities of states against another code."]}, "run_times": {"relaxation_and_ground_state": ["The learned potential PET-MAD, first guess at the structure, which DFT may not use (12 atoms): 12 s on 4 vCPUs (AMD EPYC).", "r²SCAN single point, 2 runs (12 atoms): 12 s (192 k-points, light settings) and 13 s (60 k-points, spin-polarised) on 4 vCPUs (Intel Xeon).", "r²SCAN single point, 11 runs (spin-polarised): from 9 s (12 atoms, 192 k-points, light settings) to 66 s (24 atoms, 320 k-points) on 16 vCPUs (Intel Xeon), summing to 5.9 min.", "r²SCAN relaxation, 2 runs (spin-polarised): 23 s (24 atoms, 75 k-points, 5 steps) and 28 s (12 atoms, 240 k-points, 7 steps) on 16 vCPUs (Intel Xeon).", "r²SCAN single point with band energies, 2 runs (24 atoms, 320 k-points, spin-polarised): 2.0 min (bands at 52 k-points) and 2.6 min (bands at 430 k-points) on 16 vCPUs (Intel Xeon).", "r²SCAN single point with band energies (24 atoms, 105 k-points, bands at 16 k-points, spin-polarised): 34 s on 16 vCPUs (Intel Xeon).", "r²SCAN+SOC single point with band energies (24 atoms, 105 k-points, bands at 16 k-points, with a search for the band edges over many further k-points): 6.7 min on 16 vCPUs (Intel Xeon).", "Together these used 5.0 vCPU-hours."]}}